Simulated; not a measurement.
{"formula": "Eu3S4", "space_group": "I-43d", "property": "relaxed structure and ground state", "method": {"name": "BEEF-vdW", "program": "VASP 6.6.1", "in_general": "The crystal is relaxed with density functional theory in VASP, a plane-wave PAW code, using BEEF-vdW, a nonlocal van der Waals functional that was trained on molecules, solids and surfaces, with spin. DFT starts from a learned potential's guess (PET-MAD or PET-OMat) where that lies near the starting structure, and from the starting structure too where the guess goes far. A few collinear magnetic orders are tried wherever a moment survives, and the relaxation keeps the starting symmetry unless such an order lowers it. All this is at 0 K, for perfectly ordered crystals, without zero-point energy, spin–orbit coupling or a Hubbard U. VASP gives the energies, forces and stresses, and our own optimiser moves the atoms and the cell, with the stress corrected for the finite cutoff.", "caveats": ["The ground state's runs didn't search the filling of the open d or f shell, so a state of lower energy, perhaps with a gap, may have been missed."]}, "notes": ["Eu's 4f electrons are in the valence. Functionals often place such levels poorly, and we haven't tested BEEF-vdW on them."], "values": {"volume_Å3_per_atom": 23.37, "density_g_per_cm3": 5.93, "formation_energy_eV_per_atom": -1.917, "band_gap_eV": 0.0, "magnetic_order": "ferromagnetic", "net_spin_moment_μB_per_formula_unit": 19.0, "largest_atomic_spin_moment_μB": 6.52}, "structure": {"cell": {"a": 8.682}, "sites": [["Eu", "12a", 0.375, 0, 0.25], ["S", "16c", 0.0713, 0.0713, 0.0713]], "relaxed_in": "BEEF-vdW", "starting_structure": "a measured one from the Crystallography Open Database", "before_relaxation": {"space_group": "I-43d", "cell": {"a": 8.527}, "sites": [["Eu", "12a", 0.375, 0, 0.25], ["S", "16c", 0.0721, 0.0721, 0.0721]]}}, "measured": ["Measured at an unlisted temperature: a = 8.527 Å (Palazzi and Jaulmes, Materials Research Bulletin 13, 1153, 1978; COD 1525042). The relaxed volume is 5.5% larger. In the measured cell, the relaxed fractional coordinates put every atom within 0.02 Å of its measured place."], "notes_on_the_results": {"notes": ["Relaxed Eu₃S₄: space group I-43d, 14 atoms in the primitive cell, 23.37 Å³ per atom, 5.93 g/cm³", "Neighbours: Eu has 8 S (4 at 2.90 and 4 at 3.12 Å). S has 6 Eu (3 at 2.90 and 3 at 3.12 Å).", "Formation energy: −1.917 eV per atom, from distorted bcc Eu (space group Cmme, antiferromagnetic in BEEF-vdW) and orthorhombic S₈ (space group Fddd).", "Magnetism: ferromagnetic, with a net moment of 19.00 μB per formula unit (μ₀M = 1.354 T). The pairs that S bridges at over 140° are Eu–S–Eu at 5.94 Å (162°). The moments within atomic spheres, whose radii are about 0.4 of each atom's shortest bond and so grow with it, are Eu 6.52, S −0.22 μB.", "This is the lowest state found from 13 collinear starts. On the structure relaxed from parallel spins, rougher runs with fewer k-points give the states these energies in meV per Eu, by the share of Eu–Eu pairs that are opposed: parallel, 0; half at 4.06 Å, all at 4.85 Å and half at 5.94 Å, +52; half at 4.06 Å, half at 4.85 Å and half at 5.94 Å, +52; 2/3 at 4.06 Å, none at 4.85 Å and 2/3 at 5.94 Å, +54. With each relaxed and with the full k-points, the best other state lies 52 meV per Eu higher. The list leaves out further states, from +57 up.", "Band gap (BEEF-vdW): none, so it is a metal. The density of states at the Fermi level, averaged over about 0.1 eV, is 1.34 per eV per atom. Its spin polarisation is 100%, in favour of the majority spin. It is a half-metal: the minority spin has a gap of 3.21 eV, with the Fermi level 0.37 eV above the gap's lower edge."]}, "run_times": {"this_calculation": ["VASP, BEEF-vdW single point, 17 runs (14 atoms, spin-polarised): from 86 s (3×3×3 k-mesh, light settings) to 11 min (6×6×6 k-mesh) on 16 vCPUs, summing to 76 min.", "VASP, BEEF-vdW single point, 2 runs (28 atoms, spin-polarised, light settings): 77 min (54 k-points) and 2.5 h (64 k-points) on 32 vCPUs (AMD EPYC).", "The learned potential PET-OMat, finite-difference Hessian to precondition DFT's relaxation, 2 runs (14 atoms): 8 to 9 s each on 4 vCPUs (AMD EPYC).", "VASP, BEEF-vdW relaxation, 2 runs (14 atoms, spin-polarised): 7.3 min (4×4×4 k-mesh, 3 steps) and 54 min (6×6×6 k-mesh, 4 steps) on 16 vCPUs (AMD EPYC).", "VASP, BEEF-vdW single point with band energies (14 atoms, 6×6×6 k-mesh, bands at 41 k-points, spin-polarised): 7.9 min on 16 vCPUs (Intel Xeon).", "Together these used 159 vCPU-hours."]}}